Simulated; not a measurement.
{"material": "amorphous SiO₂/largely crystalline HfO₂ with an oxide layer of 50% Be and 50% Ge", "family": "dipole layers between amorphous silica and largely crystalline hafnia", "design": {"dopant": "Be", "codopant": "Ge", "share": 50}, "added_cations_1e14_per_cm2": {"Be": 3.63, "Ge": 3.63}, "method": "Learned potentials made this structure. NEP89 quenched the two films, and PET-MAD relaxed them, and then, with every mass set to 25 u, melted the middle of the stack at 5000 K, held it at 3200 K for 4.5 ps, cooled it to 1400 K in 9 ps and then to 100 K, and relaxed it. r²SCAN at 500 eV (PAW, Γ point, dipole correction) then relaxed it for up to 12 steps, towards 0.12 eV/Å. Atoms tagged 0 stayed where the potentials put them, and those tagged 2 moved as one body. The undoped stacks' and crystalline oxides' values were calculated beforehand in the DFT code, with the same PAW files. A threshold shift is the vacuum step of a blank, which is the same stack with a layer of HfO₂, less this stack's.", "check_against_measurements": "This method missed its check: for six elements, differences between mean shifts were 0.32 V off, where 0.25 was allowed and predicting no change gives 0.44. That supports a large change's direction, and not its size. The other quantities are unchecked. No measured shift was compared for Be. No measured shift was compared for Ge.", "limits": "There is no silicon channel, gate metal or fixed charge, and the layer was put at the interface by hand. The potentials have no explicit long-range electrostatics. PET-MAD's energies favour large dipoles more than r²SCAN's do, so it probably exaggerates differences between layers. The slab's free faces can set its gap. The melt's height is fixed by an assumed volume for each oxide, which the added thickness mostly repeats.", "note": "This is one small glass. Its step scatters from glass to glass by 0.6 to 1.2 V, depending on the layer, so only the mean of many is a prediction. A state's shares are as the DFT code divides it among the atoms, and another division would give other shares.", "zero_of_the_shifts": "The blank only adds HfO₂ to HfO₂, which should shift nothing, yet its vacuum step lies 0.26 ± 0.05 V from that of the stack with no layer, for an unknown cause. So the zero of these shifts is unsure by about that much, and those from the blank were mostly more negative than the measured ones.", "threshold_shift_of_all_cells_V": {"mean": 0.158, "standard_error": 0.072, "cells": 126, "mean_from_the_stack_with_no_layer": 0.423}, "r2SCAN": {"vacuum_step_hafnia_less_silica_eV": -2.002, "slab_gap_eV": 3.988, "highest_filled_state_shares": {"Si": 0.01, "O": 0.92, "Hf": 0.04, "Be": 0.03, "Ge": 0.0}, "lowest_empty_state_shares": {"Si": 0.0, "O": 0.49, "Hf": 0.41, "Be": 0.0, "Ge": 0.09}, "threshold_shift_V": 0.207, "largest_force_left_eV_per_angstrom": 1.04, "dopants": {"Be": {"effective_coordination_number": 3.56, "oxygen_bond_angstrom": 1.616, "share_of_its_oxygens_on_Si": 0.27, "share_of_its_oxygens_on_Hf": 0.73}, "Ge": {"effective_coordination_number": 4.29, "oxygen_bond_angstrom": 1.79, "share_of_its_oxygens_on_Si": 0.24, "share_of_its_oxygens_on_Hf": 0.71}}, "Si_O_Si_bridges": 44, "oxygens_on_one_Si": 8, "O_O_bonds": 0}, "structure_from_the_learned_potentials": {"cell_angstrom": [10.5, 10.5, 28.0], "elements": "Si O O Si O O Si O O O O O O O O O O O Si Si O Si O O O O Si Si O O Si O O Si Si O Si O Si Si O O O O Si Si O O O O O O O Si Si O O O Si Si Si O O Si O O O Si O O O Si O O O O Hf O O O O Hf O O O O Hf O O O O O O Hf O Hf O O Hf O O O O Hf Hf Hf Hf Hf O Hf Hf Hf Hf O Hf Hf Hf O Hf O O O O Hf O Hf O O O O O O O O O O Hf O O Hf O Hf O O O O O O Be Be O O Be O Ge Ge O Ge Be O O Ge O O", "tags": "00100110100011011001000010011011101100100111100001101101110010010111010111121121111211222212122221221222112121112122112211122111221212221122211211111111111111111111", "positions_angstrom": [[9.808, 4.388, 5.952], [6.827, 3.411, 7.746], [8.009, 6.181, 11.709], [0.954, 9.727, 6.4], [6.502, 7.398, 5.404], [4.928, 6.582, 9.736], [2.867, 4.46, 9.086], [2.878, 5.903, 8.308], [8.456, 7.736, 9.723], [0.759, 0.532, 5.414], [5.803, 4.938, 5.956], [9.678, 7.114, 7.408], [5.492, 5.756, 12.171], [6.333, 9.886, 15.293], [9.866, 4.404, 7.567], [3.202, 8.415, 9.177], [10.04, 0.844, 11.878], [4.779, 7.23, 7.241], [6.358, 0.833, 6.388], [9.052, 1.385, 10.686], [8.28, 4.0, 5.558], [10.03, 7.358, 5.844], [0.396, 3.266, 5.46], [7.738, 0.859, 7.286], [6.566, 4.358, 10.256], [0.888, 8.255, 5.718], [6.811, 3.658, 6.15], [7.876, 7.732, 11.244], [2.236, 9.819, 11.052], [4.859, 0.7, 7.104], [10.433, 3.913, 9.056], [3.679, 7.721, 11.733], [7.565, 1.203, 11.354], [3.263, 0.778, 7.538], [5.87, 3.466, 9.067], [2.552, 4.923, 10.662], [3.914, 7.117, 8.584], [10.159, 9.804, 7.422], [5.934, 1.431, 11.141], [6.037, 6.415, 6.599], [4.265, 3.652, 8.565], [2.521, 1.681, 11.721], [5.86, 1.956, 9.617], [1.522, 3.582, 8.758], [5.079, 7.041, 11.288], [0.844, 1.93, 6.265], [7.196, 6.24, 7.758], [6.655, 10.052, 5.407], [10.175, 5.834, 5.278], [5.536, 2.385, 12.332], [10.482, 5.142, 10.137], [2.39, 1.992, 6.828], [1.304, 7.324, 10.634], [3.205, 0.578, 10.727], [7.415, 8.677, 5.801], [8.594, 8.828, 12.19], [9.573, 2.774, 9.954], [3.121, 0.952, 9.152], [9.21, 0.554, 7.934], [8.287, 7.394, 8.176], [2.261, 1.901, 13.297], [6.299, 2.237, 5.543], [8.869, 8.301, 5.157], [2.563, 8.304, 10.689], [10.222, 1.77, 7.464], [4.955, 2.771, 16.488], [4.763, 0.261, 11.127], [6.892, 4.966, 11.782], [7.6, 8.695, 7.443], [9.075, 0.301, 9.493], [2.43, 9.941, 7.068], [1.166, 5.751, 11.094], [4.916, 0.309, 17.216], [0.544, 8.886, 13.274], [6.241, 7.844, 18.871], [6.32, 9.024, 22.832], [6.362, 4.014, 17.568], [1.637, 8.362, 17.636], [2.822, 9.027, 22.834], [8.103, 2.832, 17.294], [9.74, 8.074, 18.846], [9.696, 9.255, 17.148], [2.424, 7.287, 15.15], [4.567, 6.621, 20.83], [10.437, 5.331, 15.347], [3.058, 10.011, 15.583], [4.565, 2.623, 22.406], [9.818, 6.585, 22.791], [1.068, 9.346, 21.021], [2.818, 3.772, 22.843], [7.89, 5.339, 17.136], [6.316, 1.33, 22.777], [3.629, 1.729, 14.113], [2.819, 10.461, 21.3], [1.061, 1.375, 20.821], [6.32, 10.462, 21.304], [4.564, 1.371, 20.82], [6.734, 1.728, 14.577], [9.82, 10.465, 21.307], [9.82, 9.029, 22.838], [9.936, 5.52, 18.772], [4.57, 9.344, 21.015], [8.069, 1.374, 20.824], [4.57, 7.877, 22.41], [1.148, 1.356, 18.438], [7.991, 1.344, 18.701], [1.066, 2.623, 22.411], [0.682, 7.182, 14.262], [6.313, 3.772, 22.834], [0.933, 6.899, 18.818], [8.019, 6.816, 18.595], [9.612, 4.141, 17.055], [8.071, 7.878, 22.411], [8.039, 0.073, 17.155], [6.317, 5.212, 21.31], [2.817, 5.213, 21.316], [4.624, 6.552, 18.645], [6.235, 2.608, 18.959], [1.069, 7.879, 22.416], [9.817, 1.333, 22.781], [10.165, 8.062, 15.727], [3.228, 3.064, 18.701], [2.444, 1.793, 16.756], [9.819, 5.215, 21.317], [8.072, 6.623, 20.829], [4.967, 0.961, 15.297], [9.854, 0.368, 19.071], [6.406, 0.064, 19.176], [8.069, 4.097, 21.024], [8.073, 9.346, 21.018], [2.727, 5.998, 19.115], [2.819, 6.584, 22.787], [10.245, 2.798, 15.499], [2.814, 1.33, 22.772], [1.068, 4.099, 21.029], [6.322, 6.582, 22.781], [6.303, 9.308, 17.366], [9.101, 0.239, 14.455], [4.564, 4.094, 21.018], [8.067, 2.626, 22.411], [9.816, 3.774, 22.843], [4.477, 1.451, 18.77], [4.393, 8.034, 17.19], [1.065, 6.626, 20.833], [0.144, 3.02, 18.312], [6.332, 5.357, 19.167], [1.225, 1.038, 14.275], [6.297, 8.123, 11.305], [1.924, 0.62, 15.73], [7.527, 0.394, 14.841], [2.808, 0.316, 19.206], [4.567, 5.04, 17.303], [6.645, 2.731, 13.317], [0.453, 0.374, 16.593], [2.88, 8.461, 16.339], [9.736, 9.947, 12.919], [1.673, 3.432, 13.389], [3.325, 3.472, 16.966], [10.345, 1.193, 15.129], [7.924, 8.085, 17.055], [7.409, 3.976, 12.92], [0.941, 3.962, 14.847], [2.194, 4.413, 16.057], [0.849, 5.873, 12.684]]}, "structure_after_r2SCAN": {"cell_angstrom": [10.5, 10.5, 28.0], "elements": "Si O O Si O O Si O O O O O O O O O O O Si Si O Si O O O O Si Si O O Si O O Si Si O Si O Si Si O O O O Si Si O O O O O O O Si Si O O O Si Si Si O O Si O O O Si O O O Si O O O O Hf O O O O Hf O O O O Hf O O O O O O Hf O Hf O O Hf O O O O Hf Hf Hf Hf Hf O Hf Hf Hf Hf O Hf Hf Hf O Hf O O O O Hf O Hf O O O O O O O O O O Hf O O Hf O Hf O O O O O O Be Be O O Be O Ge Ge O Ge Be O O Ge O O", "tags": "00100110100011011001000010011011101100100111100001101101110010010111010111121121111211222212122221221222112121112122112211122111221212221122211211111111111111111111", "positions_angstrom": [[9.808, 4.388, 5.952], [6.827, 3.411, 7.746], [8.075, 6.291, 11.683], [0.954, 9.727, 6.4], [6.502, 7.398, 5.404], [4.928, 6.615, 9.745], [2.885, 4.459, 9.071], [2.878, 5.903, 8.308], [8.486, 7.79, 9.702], [0.759, 0.532, 5.414], [5.803, 4.938, 5.956], [9.678, 7.114, 7.408], [5.576, 5.799, 12.157], [6.456, 10.27, 14.88], [9.866, 4.404, 7.567], [3.15, 8.383, 9.198], [10.156, 0.892, 11.746], [4.779, 7.23, 7.241], [6.358, 0.833, 6.388], [9.108, 1.436, 10.631], [8.28, 4.0, 5.558], [10.03, 7.358, 5.844], [0.396, 3.266, 5.46], [7.738, 0.859, 7.286], [6.585, 4.49, 10.16], [0.888, 8.255, 5.718], [6.811, 3.658, 6.15], [7.902, 7.837, 11.211], [2.295, 9.827, 11.093], [4.859, 0.7, 7.104], [10.458, 3.94, 9.04], [3.72, 7.735, 11.762], [7.646, 1.248, 11.341], [3.263, 0.778, 7.538], [5.872, 3.518, 9.059], [2.636, 4.93, 10.656], [3.914, 7.117, 8.584], [10.159, 9.804, 7.422], [6.002, 1.329, 11.188], [6.037, 6.415, 6.599], [4.265, 3.652, 8.565], [2.719, 1.763, 11.513], [5.831, 2.082, 9.78], [1.538, 3.591, 8.76], [5.118, 7.083, 11.288], [0.844, 1.93, 6.265], [7.196, 6.24, 7.758], [6.655, 10.052, 5.407], [10.175, 5.834, 5.278], [5.662, 1.999, 12.625], [10.542, 5.153, 10.154], [2.39, 1.992, 6.828], [1.328, 7.306, 10.796], [3.297, 0.531, 10.673], [7.415, 8.677, 5.801], [8.595, 8.974, 12.114], [9.564, 2.828, 9.906], [3.169, 0.905, 9.126], [9.21, 0.554, 7.934], [8.287, 7.394, 8.176], [2.247, 2.127, 12.997], [6.299, 2.237, 5.543], [8.869, 8.301, 5.157], [2.584, 8.298, 10.735], [10.222, 1.77, 7.464], [4.873, 3.122, 16.095], [4.852, 0.156, 11.052], [6.974, 5.072, 11.659], [7.6, 8.695, 7.443], [9.066, 0.318, 9.485], [2.43, 9.941, 7.068], [1.244, 5.697, 11.118], [4.963, 0.684, 16.694], [0.444, 8.932, 13.314], [6.379, 8.234, 18.343], [6.403, 9.426, 22.227], [6.336, 4.453, 16.98], [2.396, 8.653, 17.437], [2.904, 9.429, 22.229], [7.993, 3.299, 16.612], [9.882, 8.445, 18.516], [9.8, 9.706, 16.911], [2.725, 7.631, 14.757], [4.649, 7.023, 20.224], [10.255, 5.607, 14.906], [3.25, 10.408, 15.058], [4.647, 3.025, 21.801], [9.901, 6.987, 22.186], [1.151, 9.748, 20.415], [2.901, 4.174, 22.238], [7.912, 5.78, 16.592], [6.398, 1.732, 22.171], [3.528, 2.328, 13.929], [2.901, 10.863, 20.695], [1.143, 1.778, 20.216], [6.403, 10.864, 20.698], [4.647, 1.773, 20.215], [7.033, 2.172, 14.664], [9.902, 10.867, 20.701], [9.903, 9.431, 22.233], [10.026, 5.844, 18.191], [4.652, 9.746, 20.41], [8.151, 1.776, 20.219], [4.653, 8.279, 21.805], [1.234, 1.811, 17.957], [8.169, 1.939, 18.116], [1.148, 3.025, 21.806], [0.853, 7.326, 14.299], [6.396, 4.174, 22.228], [1.075, 7.305, 18.127], [8.127, 7.218, 18.056], [9.56, 4.501, 16.566], [8.154, 8.28, 21.806], [8.174, 0.585, 16.594], [6.399, 5.614, 20.704], [2.9, 5.615, 20.711], [4.642, 6.976, 18.066], [6.301, 3.074, 18.405], [1.152, 8.282, 21.81], [9.899, 1.735, 22.176], [10.838, 8.008, 16.148], [3.083, 3.464, 18.159], [2.345, 2.242, 16.26], [9.901, 5.617, 20.712], [8.154, 7.026, 20.223], [5.087, 1.356, 14.739], [9.926, 0.597, 18.533], [6.541, 0.523, 18.6], [8.152, 4.5, 20.418], [8.155, 9.748, 20.413], [2.793, 6.252, 18.583], [2.901, 6.986, 22.182], [10.322, 3.09, 15.064], [2.897, 1.732, 22.166], [1.15, 4.501, 20.423], [6.404, 6.984, 22.176], [6.392, 9.734, 16.901], [9.225, 0.44, 14.309], [4.646, 4.497, 20.413], [8.149, 3.028, 21.805], [9.898, 4.176, 22.238], [4.543, 1.931, 18.156], [4.768, 8.367, 16.498], [1.147, 7.028, 20.228], [-0.379, 3.089, 17.948], [6.331, 5.784, 18.565], [1.275, 1.168, 13.911], [6.316, 8.177, 11.277], [2.061, 0.942, 15.309], [7.715, 0.766, 14.895], [2.88, 0.765, 18.62], [4.507, 5.451, 16.725], [6.935, 2.746, 13.235], [0.643, 0.611, 16.23], [3.204, 8.886, 15.857], [9.748, 10.075, 12.841], [1.349, 3.452, 12.783], [3.242, 3.899, 16.391], [10.47, 1.485, 14.782], [8.146, 8.578, 16.554], [7.539, 3.967, 12.636], [0.825, 4.341, 14.18], [2.126, 4.802, 15.384], [0.97, 5.781, 12.763]]}, "run_times": ["melt and quench of 2 cells with the learned potential PET-MAD, 64 runs (164 atoms): 3,076 to 6,267 s each on 4 vCPUs (AMD EPYC).", "r²SCAN relaxation, 128 runs (164 atoms): 103 to 547 s each on 16 vCPUs (AMD EPYC, Intel Xeon).", "HSE06 single point, 4 runs (164 atoms): 415 to 1,285 s each on 16 vCPUs (AMD EPYC, Intel Xeon)."]}